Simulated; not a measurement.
{"formula": "LaAlO3", "space_group": "R-3c", "property": "the elastic constants, and the bulk, shear and Young's moduli", "method": {"name": "small strains, starting from the crystal as relaxed in vdW-DF2", "program": "VASP 6.6.1", "run_in": "vdW-DF2", "as_run": ["VASP strained the relaxed crystal, in vdW-DF2."], "in_general": "The cell is strained slightly along each independent direction, its atoms are relaxed, and the elastic constants are read from the stresses, in the ground state's own method and magnetic order. The moduli are Hill's means for a dense polycrystal at 0 K. They say how a perfect crystal gives at first, and nothing of when it yields or breaks. Our DFT code, VASP or ABINIT gives the forces and stresses, and our own scripts fit the constants to them. Outside our DFT code they also relax the atoms, and they correct VASP's stress for its cutoff."}, "notes": ["VASP strained the relaxed crystal, in vdW-DF2."], "values": {"bulk_modulus_in_GPa": 170, "shear_modulus_in_GPa": 100, "Young's_modulus_in_GPa": 251}, "structure": {"cell": {"a": 5.494, "c": 13.4}, "sites": [["La", "6a", 0, 0, 0.25], ["Al", "6b", 0, 0, 0], ["O", "18e", 0.4648, 0, 0.25]], "relaxed_in": "vdW-DF2", "starting_structure": "a measured one from the Crystallography Open Database"}, "notes_on_the_results": {"notes": ["Elastic constants in GPa (atoms relaxed under strains of about 1%, x along a and y in the plane of a and b): C₁₁ = 311, C₁₂ = 111, C₁₃ = 79.5, C₃₃ = 366, C₄₄ = 101, C₁₄ = 38.9.", "A polycrystal, by Hill's mean: bulk modulus 170 GPa, shear modulus 100 GPa, Young's modulus 251 GPa, Poisson's ratio 0.25."]}, "run_times": {"this_calculation": ["The learned potential PET-OMat, finite-difference Hessian to precondition DFT's relaxation, 5 runs (10 atoms): 12 to 14 s each on 4 vCPUs (AMD EPYC), summing to 68 s.", "VASP, vdW-DF2 relaxation in a fixed cell for the elastic constants, 5 runs (10 atoms, 196 k-points): from 1.7 min (2 steps) to 11 min (8 steps) on 16 vCPUs (AMD EPYC), summing to 38 min.", "Together these used 10 vCPU-hours."]}}